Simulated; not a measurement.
{"material": "amorphous SiO₂/largely crystalline HfO₂ with an oxide layer of 75% Ga and 25% Sn", "family": "dipole layers between amorphous silica and largely crystalline hafnia", "design": {"dopant": "Ga", "codopant": "Sn", "share": 25}, "added_cations_1e14_per_cm2": {"Ga": 5.44, "Sn": 1.81}, "method": "Learned potentials made this structure. NEP89 quenched the two films, and PET-MAD relaxed them, and then, with every mass set to 25 u, melted the middle of the stack at 5000 K, held it at 3200 K for 4.5 ps, cooled it to 1400 K in 9 ps and then to 100 K, and relaxed it. r²SCAN at 500 eV (PAW, Γ point, dipole correction) then relaxed it for up to 12 steps, towards 0.12 eV/Å. Atoms tagged 0 stayed where the potentials put them, and those tagged 2 moved as one body. The undoped stacks' and crystalline oxides' values were calculated beforehand in the DFT code, with the same PAW files. A threshold shift is the vacuum step of a blank, which is the same stack with a layer of HfO₂, less this stack's.", "check_against_measurements": "This method missed its check: for six elements, differences between mean shifts were 0.32 V off, where 0.25 was allowed and predicting no change gives 0.44. That supports a large change's direction, and not its size. The other quantities are unchecked. No measured shift was compared for Ga. No measured shift was compared for Sn.", "limits": "There is no silicon channel, gate metal or fixed charge, and the layer was put at the interface by hand. The potentials have no explicit long-range electrostatics. PET-MAD's energies favour large dipoles more than r²SCAN's do, so it probably exaggerates differences between layers. The slab's free faces can set its gap. The melt's height is fixed by an assumed volume for each oxide, which the added thickness mostly repeats.", "note": "This is one small glass. Its step scatters from glass to glass by 0.6 to 1.2 V, depending on the layer, so only the mean of many is a prediction. A state's shares are as the DFT code divides it among the atoms, and another division would give other shares.", "zero_of_the_shifts": "The blank only adds HfO₂ to HfO₂, which should shift nothing, yet its vacuum step lies 0.26 ± 0.05 V from that of the stack with no layer, for an unknown cause. So the zero of these shifts is unsure by about that much, and those from the blank were mostly more negative than the measured ones.", "threshold_shift_of_all_cells_V": {"mean": 0.078, "standard_error": 0.067, "cells": 119, "mean_from_the_stack_with_no_layer": 0.344}, "r2SCAN": {"vacuum_step_hafnia_less_silica_eV": -0.876, "slab_gap_eV": 3.339, "highest_filled_state_shares": {"Si": 0.01, "O": 0.94, "Hf": 0.04, "Sn": 0.0, "Ga": 0.02}, "lowest_empty_state_shares": {"Si": 0.05, "O": 0.58, "Hf": 0.03, "Sn": 0.2, "Ga": 0.14}, "threshold_shift_V": -0.908, "largest_force_left_eV_per_angstrom": 0.067, "dopants": {"Ga": {"effective_coordination_number": 4.2, "oxygen_bond_angstrom": 1.884, "share_of_its_oxygens_on_Si": 0.33, "share_of_its_oxygens_on_Hf": 0.52}, "Sn": {"effective_coordination_number": 4.75, "oxygen_bond_angstrom": 2.012, "share_of_its_oxygens_on_Si": 0.64, "share_of_its_oxygens_on_Hf": 0.18}}, "Si_O_Si_bridges": 42, "oxygens_on_one_Si": 12, "O_O_bonds": 0}, "structure_from_the_learned_potentials": {"cell_angstrom": [10.5, 10.5, 29.0], "elements": "Si Si Si O O Si O Si O O O O O Si O Si O Si O O O Si O O Si O O O O O Si Si Si O Si Si O Si O O O O Si O Si O O O O O Si Si O O O Si Si O O O Si O O Si O O O O O O O O O O Hf O Hf Hf Hf O O Hf O O O O O O Hf Hf O Hf Hf O O Hf Hf O O Hf Hf Hf O O O Hf O Hf O Hf Hf O O O O O Hf O O Hf O O O O O O O O O O Hf O O O O O Hf O O Hf O O O Hf O Sn O O O Ga O O O Sn Ga O Ga O Ga Ga O O Ga O O", "tags": "011111111000010101011101111100100011001111100111110000000001000010010111211122221121122112212122121221212111221211121122111121211211222121222221111111111111111111111", "positions_angstrom": [[6.223, 4.49, 6.723], [5.208, 4.407, 9.356], [8.548, 2.472, 10.882], [3.019, 2.854, 12.182], [9.481, 9.435, 12.621], [2.551, 5.511, 9.666], [1.084, 4.942, 9.327], [0.196, 8.401, 12.924], [10.256, 7.383, 14.159], [4.187, 0.811, 6.072], [7.568, 8.087, 6.174], [6.368, 3.982, 8.251], [7.666, 4.291, 5.975], [5.479, 7.249, 12.907], [9.73, 7.758, 7.655], [4.468, 2.323, 11.609], [4.166, 2.169, 8.267], [5.573, 2.521, 14.489], [9.373, 4.705, 7.91], [8.924, 1.421, 12.05], [3.873, 7.523, 12.921], [3.098, 8.994, 12.752], [4.89, 8.663, 6.528], [1.62, 9.018, 13.464], [8.219, 10.465, 12.396], [5.72, 5.774, 10.011], [8.198, 6.579, 10.324], [7.259, 10.203, 11.066], [3.679, 10.112, 8.366], [10.27, 10.38, 7.383], [7.479, 0.142, 9.51], [9.988, 9.17, 8.397], [6.169, 7.696, 6.983], [6.127, 0.39, 8.548], [6.658, 7.06, 10.043], [2.311, 4.313, 12.392], [9.416, 6.224, 5.626], [9.2, 7.764, 6.121], [9.76, 3.456, 10.32], [3.725, 4.832, 8.763], [0.479, 5.658, 16.06], [0.588, 7.759, 11.435], [1.682, 8.298, 10.288], [8.571, 9.499, 9.074], [10.389, 3.931, 8.922], [6.148, 7.698, 11.496], [8.126, 1.636, 9.558], [7.57, 3.637, 11.409], [2.489, 7.112, 9.536], [7.295, 10.47, 13.676], [9.216, 4.729, 6.279], [3.746, 9.859, 6.746], [6.428, 7.874, 8.607], [5.076, 3.48, 6.118], [2.205, 9.547, 6.205], [0.645, 10.102, 6.05], [0.906, 2.618, 6.38], [0.977, 9.071, 9.017], [0.717, 1.18, 5.578], [5.059, 3.396, 10.574], [3.995, 2.358, 6.646], [5.842, 6.102, 6.685], [2.51, 2.918, 6.254], [4.596, 0.791, 9.029], [4.387, 0.995, 10.631], [0.59, 2.769, 8.0], [10.373, 3.712, 5.704], [2.744, 9.178, 11.156], [10.183, 8.895, 5.355], [5.67, 5.654, 13.399], [5.459, 2.171, 12.877], [2.906, 5.236, 11.22], [9.723, 4.8, 21.823], [6.164, 7.974, 14.204], [7.858, 4.858, 18.371], [0.777, 3.469, 19.298], [0.974, 0.665, 22.116], [6.223, 8.573, 23.213], [2.719, 3.327, 23.215], [6.223, 10.047, 21.824], [2.775, 3.883, 17.834], [9.603, 2.223, 19.454], [6.222, 2.075, 21.631], [1.001, 1.003, 20.01], [2.818, 9.088, 18.044], [4.471, 2.03, 23.588], [0.972, 2.035, 23.588], [4.391, 0.979, 19.985], [6.134, 2.233, 19.493], [9.722, 3.329, 23.216], [2.724, 10.05, 21.83], [9.816, 7.578, 19.508], [6.219, 3.326, 23.215], [6.346, 6.473, 18.033], [0.973, 7.283, 23.589], [9.726, 8.578, 23.217], [9.541, 7.341, 16.198], [2.723, 2.077, 21.63], [7.947, 8.547, 16.538], [4.472, 0.663, 22.115], [4.47, 5.912, 22.109], [7.921, 10.317, 17.725], [6.226, 7.324, 21.626], [2.713, 6.336, 18.037], [7.968, 2.03, 23.587], [1.126, 10.175, 18.429], [4.501, 6.213, 19.93], [2.7, 2.404, 19.439], [7.973, 7.28, 23.582], [0.972, 5.916, 22.113], [6.378, 7.657, 19.64], [0.968, 4.477, 23.642], [8.006, 6.202, 20.027], [7.943, 3.493, 19.83], [4.738, 8.762, 19.507], [4.471, 4.471, 23.637], [1.112, 5.08, 18.05], [0.916, 6.172, 19.862], [9.728, 2.079, 21.632], [2.723, 8.576, 23.215], [1.006, 8.754, 19.878], [9.956, 3.212, 14.776], [9.812, 0.645, 18.138], [7.927, 0.966, 19.885], [7.971, 4.473, 23.638], [9.093, 3.412, 17.561], [9.725, 10.05, 21.829], [8.056, 8.727, 19.29], [6.061, 0.639, 18.144], [6.222, 4.797, 21.823], [2.858, 7.676, 19.501], [4.403, 3.493, 14.932], [4.474, 7.278, 23.582], [2.721, 7.327, 21.629], [9.733, 7.329, 21.63], [2.711, 1.016, 18.004], [7.971, 5.912, 22.111], [7.781, 6.061, 15.794], [2.719, 4.799, 21.827], [7.972, 0.662, 22.116], [4.475, 9.72, 23.64], [7.971, 9.722, 23.641], [0.975, 9.725, 23.645], [4.466, 5.02, 18.201], [5.365, 9.069, 16.499], [5.67, 9.938, 14.687], [10.44, 8.542, 17.557], [5.429, 1.227, 15.399], [2.507, 5.075, 13.854], [4.355, 10.259, 18.311], [4.11, 10.039, 13.41], [7.05, 3.312, 14.789], [0.686, 4.351, 12.403], [0.145, 4.946, 14.216], [8.472, 5.192, 11.422], [8.757, 5.407, 13.217], [6.232, 7.366, 16.256], [4.439, 3.495, 19.685], [7.289, 5.086, 14.308], [4.133, 5.23, 14.694], [4.789, 6.019, 16.17], [9.531, 6.183, 17.994], [8.68, 2.624, 15.865], [8.125, 0.973, 16.2], [6.173, 3.801, 17.946]]}, "structure_after_r2SCAN": {"cell_angstrom": [10.5, 10.5, 29.0], "elements": "Si Si Si O O Si O Si O O O O O Si O Si O Si O O O Si O O Si O O O O O Si Si Si O Si Si O Si O O O O Si O Si O O O O O Si Si O O O Si Si O O O Si O O Si O O O O O O O O O O Hf O Hf Hf Hf O O Hf O O O O O O Hf Hf O Hf Hf O O Hf Hf O O Hf Hf Hf O O O Hf O Hf O Hf Hf O O O O O Hf O O Hf O O O O O O O O O O Hf O O O O O Hf O O Hf O O O Hf O Sn O O O Ga O O O Sn Ga O Ga O Ga Ga O O Ga O O", "tags": "011111111000010101011101111100100011001111100111110000000001000010010111211122221121122112212122121221212111221211121122111121211211222121222221111111111111111111111", "positions_angstrom": [[6.223, 4.49, 6.723], [5.193, 4.42, 9.323], [8.495, 2.478, 10.807], [2.946, 2.875, 12.086], [9.512, 9.475, 12.395], [2.573, 5.511, 9.562], [1.099, 4.927, 9.295], [0.21, 8.44, 12.734], [10.219, 7.425, 13.92], [4.187, 0.811, 6.072], [7.568, 8.087, 6.174], [6.368, 3.982, 8.251], [7.666, 4.291, 5.975], [5.467, 7.325, 12.776], [9.73, 7.758, 7.655], [4.402, 2.34, 11.547], [4.166, 2.169, 8.267], [5.544, 2.644, 14.367], [9.373, 4.705, 7.91], [8.942, 1.462, 11.97], [3.856, 7.568, 12.821], [3.097, 9.039, 12.632], [4.89, 8.663, 6.528], [1.606, 9.085, 13.306], [8.244, 10.505, 12.293], [5.682, 5.782, 10.002], [8.182, 6.538, 10.229], [7.228, 10.288, 11.012], [3.679, 10.112, 8.366], [10.27, 10.38, 7.383], [7.489, 0.162, 9.458], [9.988, 9.17, 8.397], [6.169, 7.696, 6.983], [6.127, 0.39, 8.548], [6.654, 7.046, 10.002], [2.271, 4.354, 12.253], [9.416, 6.224, 5.626], [9.2, 7.764, 6.121], [9.69, 3.533, 10.306], [3.739, 4.832, 8.656], [0.424, 5.826, 15.808], [0.649, 7.715, 11.316], [1.739, 8.266, 10.194], [8.571, 9.499, 9.074], [10.389, 3.931, 8.922], [6.148, 7.781, 11.386], [8.177, 1.641, 9.459], [7.479, 3.613, 11.303], [2.518, 7.106, 9.384], [7.347, 10.48, 13.58], [9.216, 4.729, 6.279], [3.746, 9.859, 6.746], [6.428, 7.874, 8.607], [5.076, 3.48, 6.118], [2.205, 9.547, 6.205], [0.645, 10.102, 6.05], [0.906, 2.618, 6.38], [0.977, 9.071, 9.017], [0.717, 1.18, 5.578], [4.996, 3.398, 10.509], [3.995, 2.358, 6.646], [5.842, 6.102, 6.685], [2.51, 2.918, 6.254], [4.596, 0.791, 9.029], [4.35, 0.988, 10.616], [0.59, 2.769, 8.0], [10.373, 3.712, 5.704], [2.8, 9.164, 11.028], [10.183, 8.895, 5.355], [5.659, 5.733, 13.22], [5.419, 2.216, 12.783], [2.947, 5.265, 11.114], [9.637, 5.136, 21.473], [6.145, 8.081, 14.043], [7.781, 5.132, 18.03], [0.692, 3.769, 18.981], [0.888, 1.001, 21.766], [6.136, 8.91, 22.863], [2.632, 3.663, 22.866], [6.136, 10.384, 21.474], [2.699, 4.162, 17.502], [9.522, 2.508, 19.11], [6.136, 2.411, 21.281], [0.924, 1.313, 19.646], [2.742, 9.381, 17.708], [4.384, 2.367, 23.238], [0.886, 2.372, 23.238], [4.293, 1.289, 19.637], [6.06, 2.544, 19.154], [9.636, 3.665, 22.866], [2.638, 10.386, 21.48], [9.734, 7.877, 19.186], [6.133, 3.662, 22.865], [6.259, 6.707, 17.739], [0.886, 7.62, 23.239], [9.639, 8.914, 22.867], [9.484, 7.536, 15.932], [2.637, 2.414, 21.28], [7.883, 8.71, 16.241], [4.386, 1.0, 21.765], [4.384, 6.248, 21.759], [7.823, 10.549, 17.439], [6.139, 7.66, 21.276], [2.648, 6.623, 17.712], [7.882, 2.367, 23.237], [1.038, 10.468, 18.07], [4.426, 6.532, 19.598], [2.61, 2.697, 19.09], [7.887, 7.617, 23.232], [0.886, 6.253, 21.763], [6.27, 7.947, 19.303], [0.882, 4.814, 23.292], [7.919, 6.505, 19.683], [7.864, 3.79, 19.505], [4.648, 9.071, 19.199], [4.385, 4.808, 23.287], [1.052, 5.361, 17.764], [0.859, 6.505, 19.539], [9.642, 2.416, 21.282], [2.637, 8.912, 22.865], [0.912, 9.077, 19.529], [10.025, 3.303, 14.581], [9.711, 0.899, 17.816], [7.847, 1.264, 19.538], [7.884, 4.809, 23.288], [8.996, 3.623, 17.254], [9.639, 10.386, 21.479], [7.966, 9.007, 18.963], [5.988, 0.914, 17.85], [6.135, 5.134, 21.473], [2.765, 7.979, 19.158], [4.411, 3.657, 14.796], [4.388, 7.615, 23.232], [2.635, 7.663, 21.279], [9.647, 7.666, 21.28], [2.628, 1.313, 17.654], [7.885, 6.248, 21.761], [7.744, 6.153, 15.617], [2.633, 5.136, 21.477], [7.886, 0.998, 21.766], [4.388, 10.057, 23.29], [7.885, 10.058, 23.291], [0.888, 10.062, 23.296], [4.383, 5.294, 17.898], [5.346, 9.247, 16.307], [5.661, 10.079, 14.511], [10.375, 8.793, 17.21], [5.346, 1.343, 15.247], [2.444, 5.133, 13.702], [4.265, 10.564, 18.011], [4.093, 10.112, 13.256], [7.036, 3.408, 14.594], [0.657, 4.446, 12.206], [0.101, 5.064, 14.008], [8.478, 5.121, 11.273], [8.723, 5.435, 13.052], [6.197, 7.55, 15.997], [4.355, 3.793, 19.36], [7.248, 5.183, 14.14], [4.085, 5.368, 14.476], [4.709, 6.247, 15.897], [9.484, 6.428, 17.709], [8.676, 2.754, 15.601], [8.069, 1.117, 15.865], [6.094, 4.066, 17.62]]}, "run_times": ["melt and quench of 2 cells with the learned potential PET-MAD, 64 runs (165 atoms): 4,170 to 7,216 s each on 4 vCPUs (AMD EPYC).", "r²SCAN relaxation, 128 runs (165 atoms): 129 to 1,462 s each on 16 vCPUs (AMD EPYC, Intel Xeon).", "HSE06 single point, 4 runs (165 atoms): 573 to 1,313 s each on 16 vCPUs (AMD EPYC, Intel Xeon)."]}